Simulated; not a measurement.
{"formula": "V3RhAu", "space_group": "I4mm", "property": "Bader charges", "method": {"name": "r²SCAN, with Bader's analysis of the density", "program": "our DFT code", "known_error": "In our tests on over 100 crystals, our DFT code's and VASP's mean charges of an element differed by 0.01 e in the median, and by about 0.3 e at most, in perchlorates, where our DFT code's match a calculation with all the electrons."}, "notes": ["Sites are numbered by element in the order of the structure's list, and are given only where an element's atoms differ by 0.05 e or more.", "A Bader charge is not an oxidation state: in a salt it's usually smaller, and in an alloy it also counts how the atoms share the space.", "Our own script averages the atoms' charges, and gives any maximum of the density on a bond between two like atoms of a non-metal or metalloid to those atoms.", "Electrons between the atoms, as in an electride, count as an atom's unless the density has a maximum there.", "The values leave out spin–orbit coupling."], "caution": "The crystal's structure or ground state is in some doubt; see the notes after the results.", "values": {"mean_charges_e": {"V": 0.51, "Rh": -0.77, "Au": -0.76}, "charges_of_unlike_sites_e": {"V1": 0.5, "V2": 0.77, "V3": 0.26}, "mean_basin_volumes_Å3": {"V": 11.5, "Rh": 17.0, "Au": 19.5}}, "structure": {"cell": {"a": 3.034, "c": 15.473}, "sites": [["V", "2a", 0, 0, 0], ["V", "2a", 0, 0, 0.1844], ["V", "2a", 0, 0, 0.5859], ["Rh", "2a", 0, 0, 0.7669], ["Au", "2a", 0, 0, 0.3926]], "relaxed_in": "r²SCAN", "starting_structure": "a calculated one from the Open Quantum Materials Database"}, "ground_state": {"method": "r²SCAN", "program": "our DFT code", "energy_above_hull_meV_per_atom": 96, "magnetic_order": "antiferromagnetic", "kind_of_order_is_decided_in_this_method": false}, "notes_on_the_results": {"notes": ["The remaining notes are on the crystal's structure and ground state.", "The magnetic order is undecided, since the lowest states are too close to rank with confidence. DFT often gives a metal weak moments that the real one lacks, so this one's may not be real."]}, "run_times": {"this_property": ["Our DFT code, r²SCAN single point with Bader charges (10 atoms, 800 k-points, spin-polarised): 50 s on 16 vCPUs (AMD EPYC)."]}}